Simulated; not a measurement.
{"material": "BeO with Zn on 41.7% of the cation sites, stress-free", "series": ["BeO with n Zn on cation sites, in a cell of 48 formula units, stress-free: the number n changes"], "method": "Plane-wave PAW DFT in our DFT code, with static nuclei, in a neutral periodic cell of 48 formula units, Be28Zn20O48. Structures were searched with the learned potential PET-MAD, which also proposed the steps, and relaxed on r²SCAN+rVV10's forces at the k-point (¼, ¼, ¼). Values in r²SCAN, PBEsol and LDA are each relaxed again in that functional, on its own lattice, and HSE06's are single points on the r²SCAN+rVV10 structures. Energies, gaps and charges are taken on four k-points that include Γ, after a search for lower electronic states, which also tries spin in the main method, and in the others if the gap is narrow. A gap is between the last filled and the first empty level there, a defect's included. The smooth cutoff is centred at 570 eV, or 510 eV in HSE06. The cell's size and c/a are free, and it keeps its hexagonal shape. The cations are in one fixed quasi-random arrangement. Coordinations are Hoppe's effective ones, with their weighted bond lengths. The dopants' and vacancies' sites aren't searched again in the reversed state, so it can differ in energy. Uniform reversal is a climbing elastic band on which the columns of atoms along c are held in step. The atoms are otherwise free. A barrier is its top over the starting state. That top wasn't tested for a second unstable direction, so a lower way may lie beside it. The polarisation is half the charge that a reversal moves along c, by Berry phases. Those phases, and the images' and the reversed state's energies, are at (¼, ¼, ¼). The steepest slope is the field along c at which the band's own path would run downhill throughout. Nothing is relaxed in a field, so it only estimates the intrinsic coercive field. Real films switch by nuclei and moving walls, at lower fields. The free path holds no atoms, and its barrier depends on the cell's size. It was searched with PET-MAD, on which its way between the saddles rests. The other methods have only the saddle that is highest in the main one.", "known_errors": ["The checks against measurements give mean differences, for r²SCAN+rVV10 unless another method is named. Our marks were set beforehand. A value's is in brackets, and changes between compositions or stresses have to be within 50% of their size, with 80% going the right way.", "The polarisation, against the remanent one of AlScN, AlBN, AlYN, AlGdN, GaScN and ZnMgO films: 7% off on 15 values (mark 10%); the changes are 37% off; 6 of 6 go the right way. This met our marks.", "The steepest slope of a uniform reversal's energy against its polarisation, in stress-free cells, against alloy films' coercive fields: 4.0 times as large on 9 values (mark 50%). This missed our marks. In clamped AlScN it's 6 times. Films switch by nuclei and moving walls.", "That slope's relative changes, against those of coercive fields: the changes are 39% off; 12 of 14 go the right way. This met our marks.", "Barriers have no measured values. Other dopants weren't checked, nor the effects of vacancies.", "VASP's r²SCAN+rVV10 differs by 1% on 6 barriers (of 228 meV per formula unit on average).", "In undoped crystals, on 24 barriers (of 409 meV per formula unit on average), the differences from the RPA are 3% for r²SCAN+rVV10, 4% for r²SCAN, 8% for PBEsol, 4% for LDA and 2% for HSE06.", "The free path is searched twice, the second time harder, and the lower sound one is kept. ", "Our DFT code warns that the Berry phases' mesh is coarse, but 2×2×4 k-points changed 7 polarisations by 0.2% at most.", "Another quasi-random arrangement of the dopants changed 12 uniform barriers by 4% on average, and 19 meV per formula unit at most."], "starting_state": {"r²SCAN+rVV10": {"a_A": 2.912, "c_A": 4.719, "c_over_a": 1.62, "mean_u": 0.3769, "least_and_most_buckling_of_a_column_A": [0.4, 0.75], "volume_per_cation_site_A3": 17.33, "by_element": {"Be": {"coordination": 3.9, "bond_A": 1.674, "bader_charge_e": 1.76}, "Zn": {"coordination": 4.0, "bond_A": 1.935, "bader_charge_e": 1.28}, "O": {"coordination": 3.3, "bond_A": 1.73, "bader_charge_e": -1.56}}}, "gap_eV": {"r²SCAN+rVV10": 3.54, "HSE06": 4.87}}, "uniform_reversal": {"by the layered hexagonal structure": {"motion": "Each buckled layer flattens, and buckles the other way.", "barrier_meV_per_formula_unit": {"r²SCAN+rVV10": 254.3, "r²SCAN": 245.0, "PBEsol": 248.7, "LDA": 269.4, "HSE06": 236.4}, "polarisation_uC_per_cm2": {"r²SCAN+rVV10": 106.4, "r²SCAN": 105.7, "PBEsol": 106.3, "LDA": 108.9}, "steepest_slope_as_a_field_there_and_back_MV_per_cm": {"r²SCAN+rVV10": [36.1, 35.3], "r²SCAN": [34.7, 33.4], "PBEsol": [35.5, 34.5], "LDA": [38.8, 38.9]}, "reversed_state's_energy_meV_per_formula_unit": {"r²SCAN+rVV10": 0.4, "r²SCAN": 0.7, "PBEsol": 0.3, "LDA": 0.1}, "r²SCAN+rVV10": {"anions'_mean_travel_against_the_cations_A": 1.161, "effective_charge_of_an_anion_over_that_travel_e": -1.98, "images": {"charge_switched_uC_per_cm2": [0.0, 1.3, 6.2, 21.0, 44.2, 73.4, 103.6, 140.4, 171.0, 194.2, 207.2, 211.5, 212.7], "energy_meV_per_formula_unit": [0.0, 3.4, 18.2, 68.5, 154.8, 229.5, 254.4, 224.7, 149.6, 66.8, 20.6, 4.7, 0.4], "largest_force_left_eV_per_A": 0.07}}, "top": {"r²SCAN+rVV10": {"a_A": 2.993, "c_A": 4.686, "c_over_a": 1.566, "mean_u": 0.497, "least_and_most_buckling_of_a_column_A": [0.0, 0.03], "volume_per_cation_site_A3": 18.18, "by_element": {"Be": {"coordination": 3.1, "bond_A": 1.615, "bader_charge_e": 1.76}, "Zn": {"coordination": 3.8, "bond_A": 1.943, "bader_charge_e": 1.31}, "O": {"coordination": 2.5, "bond_A": 1.661, "bader_charge_e": -1.57}}}, "gap_eV": {"r²SCAN+rVV10": 3.34, "HSE06": 4.62}}}}, "lowest_free_path_found": {"search": "PET-MAD relaxed 10 paths, towards 1 reversed state. The one that was kept, by its r²SCAN+rVV10 top, began as the route by the layered hexagonal structure, taken by single columns. It has 18 high summits in PET-MAD, of which r²SCAN+rVV10 refined 1.", "barrier_meV_per_formula_unit": {"r²SCAN+rVV10": 51.6, "r²SCAN": 47.4, "PBEsol": 48.4, "LDA": 54.2, "HSE06": 42.2}, "r²SCAN+rVV10": {"barrier_eV_per_cell": 2.48, "barrier_over_the_lowest_uniform_one": 0.2, "columns_at_the_top": {"under a fifth of the way": 11, "on their way": 1, "over four fifths of the way": 12}}, "top": {"r²SCAN+rVV10": {"a_A": 2.914, "c_A": 4.807, "c_over_a": 1.649, "mean_u": 0.501, "least_and_most_buckling_of_a_column_A": [-0.78, 0.75], "volume_per_cation_site_A3": 17.68, "by_element": {"Be": {"coordination": 3.8, "bond_A": 1.67, "bader_charge_e": 1.76}, "Zn": {"coordination": 4.0, "bond_A": 1.934, "bader_charge_e": 1.29}, "O": {"coordination": 3.3, "bond_A": 1.726, "bader_charge_e": -1.56}}}, "gap_eV": {"r²SCAN+rVV10": 3.22, "HSE06": 4.51}}}, "changes": {"from": "BeO, stress-free", "the barrier to uniform reversal by the layered hexagonal structure, in meV per formula unit": {"r²SCAN+rVV10": -48.5, "r²SCAN": -28.0, "PBEsol": -48.8, "HSE06": -50.3, "methods_agree_on_the_sign": "yes among these, but there is no value in LDA", "note": "The other case's record lists a doubt on this."}, "the barrier on the lowest free path found, in meV per formula unit": {"r²SCAN+rVV10": -10.7, "r²SCAN": -11.5, "PBEsol": -11.8, "LDA": -12.0, "HSE06": -14.4, "methods_agree_on_the_sign": "yes"}, "the polarisation that reverses by the layered hexagonal structure, in μC/cm²": {"r²SCAN+rVV10": -18.0, "r²SCAN": -18.3, "PBEsol": -17.5, "LDA": -17.6, "methods_agree_on_the_sign": "yes"}}, "r²SCAN+rVV10_structure_at_the_top_by_the_layered_hexagonal_structure": {"cell_A": [[8.979, 0.0, 0.0], [0.0, 10.368, 0.0], [0.0, 0.0, 9.373]], "fractional_positions": {"Be": "0.0011 0.0167 0.9936; 0.1560 0.2390 0.9524; 0.9921 0.0065 0.4446; 0.1541 0.2527 0.4919; 0.9914 0.1684 0.7063; 0.1455 0.4069 0.7153; 0.9887 0.6770 0.2139; 0.1172 0.9082 0.2381; 0.9858 0.4912 0.4787; 0.9892 0.6655 0.7174; 0.1512 0.9194 0.7141; 0.3565 0.1759 0.2217; 0.4928 0.4151 0.2169; 0.5184 0.2522 0.4917; 0.5052 0.7431 0.9497; 0.5171 0.9266 0.2271; 0.4738 0.8928 0.7171; 0.8352 0.2506 0.0031; 0.6776 0.0149 0.5248; 0.8349 0.2508 0.4417; 0.7001 0.1745 0.7228; 0.8422 0.4127 0.7192; 0.6658 0.5003 0.9540; 0.8235 0.9027 0.2631; 0.6829 0.4922 0.4883; 0.8352 0.7355 0.5017; 0.6792 0.6646 0.7055; 0.8592 0.9274 0.6743", "Zn": "0.0166 0.1589 0.2302; 0.1543 0.4054 0.2247; 0.9896 0.4884 0.9562; 0.1572 0.7745 0.9669; 0.1426 0.7563 0.4671; 0.3488 0.9965 0.9954; 0.5068 0.2496 0.9560; 0.3453 0.0166 0.4466; 0.3320 0.1549 0.7158; 0.5096 0.4163 0.7194; 0.3235 0.5007 0.9698; 0.3237 0.6734 0.2254; 0.3327 0.4784 0.4666; 0.5148 0.7577 0.4789; 0.3173 0.6642 0.7077; 0.6864 0.9969 0.9176; 0.6611 0.1527 0.2304; 0.8220 0.4341 0.2233; 0.8209 0.7586 0.9418; 0.6601 0.6733 0.2303", "O": "0.9662 0.9831 0.2426; 0.2029 0.2289 0.2417; 0.9931 0.1667 0.4607; 0.1323 0.4051 0.4587; 0.0136 0.0095 0.6942; 0.1380 0.2543 0.6996; 0.9976 0.1712 0.9748; 0.1615 0.3859 0.9778; 0.9993 0.5304 0.2101; 0.1341 0.7566 0.2239; 0.9781 0.6442 0.5043; 0.1549 0.9376 0.4130; 0.9968 0.4899 0.7232; 0.1335 0.7670 0.7081; 0.9999 0.6647 0.9251; 0.1499 0.9458 0.0347; 0.3888 0.0265 0.2204; 0.4909 0.2665 0.2129; 0.3426 0.2002 0.4967; 0.5319 0.4062 0.4946; 0.3149 0.9634 0.7189; 0.5379 0.2276 0.7278; 0.3118 0.1720 0.9385; 0.5149 0.4320 0.9399; 0.3445 0.4918 0.2216; 0.4896 0.7826 0.2223; 0.3289 0.6659 0.4705; 0.5230 0.9386 0.5269; 0.2999 0.4786 0.7129; 0.5194 0.7387 0.7032; 0.3448 0.6844 0.9602; 0.5090 0.8950 0.9127; 0.6749 0.9708 0.2394; 0.8395 0.2537 0.2239; 0.6735 0.1691 0.4624; 0.8340 0.4102 0.4632; 0.7186 0.0226 0.7002; 0.8439 0.2575 0.7157; 0.6922 0.1674 0.9848; 0.8041 0.4043 0.9759; 0.6300 0.4966 0.2259; 0.8463 0.7554 0.2361; 0.6899 0.6496 0.4707; 0.8435 0.9110 0.4869; 0.7026 0.5111 0.7131; 0.8285 0.7549 0.7050; 0.6489 0.6557 0.9638; 0.8760 0.9297 0.9476"}}, "run_times": ["one route's r²SCAN+rVV10 relaxations and elastic bands in our DFT code, with starts and steps from PET-MAD (96 atoms): 984 s on 8 vCPUs (AMD EPYC 9755).", "a search for paths with PET-MAD, and its r²SCAN+rVV10 saddles in our DFT code, 2 runs (96 atoms): 2,272 to 5,215 s each on 16 vCPUs (AMD EPYC 9755, Intel Xeon 6975P-C).", "r²SCAN+rVV10 single points in our DFT code, with a search for lower electronic states and Bader charges (96 atoms): 470 s on 8 vCPUs (AMD EPYC 9755).", "the phases, bands and saddle relaxed again in r²SCAN, in our DFT code, with steps from PET-MAD (96 atoms): 589 s on 8 vCPUs (AMD EPYC 9755).", "r²SCAN single points in our DFT code, with a search for lower electronic states (96 atoms): 82 s on 8 vCPUs (AMD EPYC 9755).", "the phases, bands and saddle relaxed again in PBEsol, in our DFT code, with steps from PET-MAD (96 atoms): 300 s on 8 vCPUs (AMD EPYC 9755).", "PBEsol single points in our DFT code, with a search for lower electronic states (96 atoms): 92 s on 8 vCPUs (AMD EPYC 9755).", "the phases, bands and saddle relaxed again in LDA, in our DFT code, with steps from PET-MAD (96 atoms): 488 s on 8 vCPUs (AMD EPYC 9755).", "LDA single points in our DFT code, with a search for lower electronic states (96 atoms): 83 s on 8 vCPUs (AMD EPYC 9755).", "HSE06 single points in our DFT code, with a search for lower electronic states (96 atoms): 26 s on one H100.", "r²SCAN+rVV10 single points in our DFT code, with a search for lower electronic states and Berry phases (96 atoms): 133 s on 8 vCPUs (AMD EPYC 9755).", "r²SCAN single points in our DFT code, with a search for lower electronic states and Berry phases (96 atoms): 119 s on 8 vCPUs (AMD EPYC 9755).", "PBEsol single points in our DFT code, with a search for lower electronic states and Berry phases (96 atoms): 91 s on 8 vCPUs (AMD EPYC 9755).", "LDA single points in our DFT code, with a search for lower electronic states and Berry phases (96 atoms): 86 s on 8 vCPUs (AMD EPYC 9755)."]}